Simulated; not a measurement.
{"formula": "Pd5Sb", "space_group": "Cmmm", "property": "orbital make-up of the electronic states", "method": {"name": "r²SCAN, with Löwdin's projections of the states", "program": "our DFT code", "known_error": "In our tests on 61 crystals, our DFT code and VASP agreed within 0.05 eV on a centre and 1 point on a share nine times in ten, but another choice of orbitals often changes a share by 10 to 60% of itself, and typically moves a centre by 0.1 eV, or by 0.3 for an early metal's d and 0.7 for a metal's p."}, "notes": ["Our DFT code projects the states on free atoms' orbitals, made orthogonal by Löwdin's method, and our own script averages over energy, so counts and shares are approximate.", "A shell's centre is the mean energy of the middle 80% of its filled states, over all its element's atoms, and its marks are the means around their 10% and 90% points. Its count includes its share of the bonds, so a formally empty shell has one too.", "Energies are from the Fermi level, and states are counted down to −12 eV, or −17 for Sb 5s and Sb 5p. A shell may have gaps between its marks, so its centre is a mean and needn't be a level. Weight in a distant band can pull a mark far out, and the centre too.", "Densities of states are of both spins, and are converged to about 5%, except beside narrow peaks and in dips. Those at the Fermi level are averaged over about 0.1 eV, so beside a steep edge they take in its tail.", "The rest of the states lies in shells that aren't named, such as most elements' outer s, or in no orbital, as between the atoms. Most metals' empty p shells aren't projected on, so their neighbours' counts and shares take in part of that weight.", "These states are calculated without spin–orbit coupling, which would split Sb 5p."], "values": {"filled_shells": {"Pd 4d": {"electrons_per_atom": 9.4, "centre_eV": -2.67, "lower_mark_eV": -4.7, "upper_mark_eV": -0.8}, "Sb 5s": {"electrons_per_atom": 1.6, "centre_eV": -10.14, "lower_mark_eV": -11.4, "upper_mark_eV": -2.1}, "Sb 5p": {"electrons_per_atom": 3.0, "centre_eV": -4.92, "lower_mark_eV": -6.3, "upper_mark_eV": -1.6}}, "states_at_the_fermi_level_per_eV_per_atom": 0.54, "mean_states_per_eV_per_atom_in_ranges_from_the_fermi_level": {"−1.5 to 0 eV": 1.38, "−0.3 to 0 eV": 0.72, "0 to 0.3 eV": 0.47, "0 to 1.5 eV": 0.39}, "shares_at_the_fermi_level_percent": {"Pd 4d": 71, "Sb 5p": 11, "Sb 5s": 4, "the rest": 14}, "states_at_the_fermi_level_per_eV_per_atom_of_its_element": {"Pd 4d": 0.46, "Sb 5s": 0.12, "Sb 5p": 0.36}}, "structure": {"cell": {"a": 4.12, "b": 11.369, "c": 4.031}, "sites": [["Pd", "2a", 0, 0, 0], ["Pd", "4i", 0, 0.3348, 0], ["Pd", "4j", 0, 0.1662, 0.5], ["Sb", "2c", 0.5, 0, 0.5]], "relaxed_in": "r²SCAN", "starting_structure": "a calculated one from the Alexandria database"}, "ground_state": {"method": "r²SCAN", "program": "our DFT code", "energy_above_hull_meV_per_atom": 23, "magnetic_order": "none"}, "notes_on_the_results": {"notes": ["Within 1.5 eV of the Fermi level the density of states, per eV and atom and averaged over about 0.1 eV, is highest (2.18) at the lower end of that range. Within 1.5 eV of the Fermi level it is lowest (0.33) at +0.60 eV.", "The remaining notes are on the crystal's structure and ground state.", "The crystal lies 23 meV per atom above another structure of this formula, one built by analogy with a form of Pd₅As, in space group C2/m."]}, "run_times": {"this_property": ["Our DFT code, r²SCAN single point with density of states (6 atoms, 9×9×9 k-mesh, 4,624-point k-mesh for the density of states): 42 s on 16 vCPUs (Intel Xeon)."]}}